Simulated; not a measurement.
{"formula": "LiCrP2O7", "space_group": "P2_1", "property": "electric field gradients and quadrupole couplings", "method": {"name": "r²SCAN+U (U = 1 eV on Cr)", "program": "dft", "known_error": "In our tests on 74 crystals, none a known magnet or with a U, 83 quadrupole couplings lay typically 10% from the measured ones, but small ones can be far off, and in four salts with nearly degenerate d orbitals Fe's Mössbauer splittings were mostly 1.6 to 3 times too large."}, "notes": ["The gradients are for atoms at rest. Vzz is the tensor's principal value of largest size. A coupling is the size of eQVzz/h, for the isotope's tabulated quadrupole moment Q (Stone, IAEA, INDC(NDS)-0833, 2021). A site's number counts its element's sites in the structure's order.", "The gradients are those of the magnetic state, whose order, uneven filling of the orbitals or slight distortion can give a site a gradient or an asymmetry that the structure's symmetry forbids. Where it makes a site's atoms differ, the largest is given. An NQR line leaves out the hyperfine field of that order, which would split it.", "The remaining notes are on the crystal's structure and ground state.", "In our tests on oxides, the gap in r²SCAN with a U missed measured ones by 0.5 eV on average, and was about as often too wide as too narrow.", "r²SCAN+U can choose the wrong magnetic order, or give one to a crystal that really has none."], "caution": "The crystal's structure or ground state is in some doubt; see the notes after the results.", "structure": {"cell": {"a": 4.791, "b": 8.01, "c": 6.94, "beta": 108.9}, "sites": [["Li", "2a", 0.1782, 0, 0.1754], ["Cr", "2a", 0.2161, 0.3645, 0.2287], ["P", "2a", 0.2082, 0.0812, 0.5852], ["P", "2a", 0.4021, 0.6847, 0.0219], ["O", "2a", 0.0629, 0.5431, 0.3573], ["O", "2a", 0.1313, 0.1712, 0.3819], ["O", "2a", 0.1854, 0.8291, 0.9776], ["O", "2a", 0.2492, 0.5165, 0.0111], ["O", "2a", 0.3944, 0.9273, 0.5864], ["O", "2a", 0.3952, 0.183, 0.1067], ["O", "2a", 0.4022, 0.2159, 0.7463]], "relaxed_in": "r²SCAN+U (U = 1 eV on Cr)", "starting_structure": "a measured one from the Crystallography Open Database"}, "values": {"sites": {"Li": {"Vzz_1e21_V_per_m2": 0.154, "asymmetry": 0.78, "Vzz_axis": "at 58° to its shortest bond (to O)", "isotope": "7Li", "quadrupole_coupling_size_MHz": 0.149, "highest_NQR_line_MHz": 0.082}, "Cr": {"Vzz_1e21_V_per_m2": 1.27, "asymmetry": 0.67, "isotope": "53Cr", "quadrupole_coupling_size_MHz": 4.61, "highest_NQR_line_MHz": 2.47}, "P1": {"Vzz_1e21_V_per_m2": 5.73, "asymmetry": 0.19}, "P2": {"Vzz_1e21_V_per_m2": 4.98, "asymmetry": 0.21}, "O1": {"Vzz_1e21_V_per_m2": 9.97, "asymmetry": 0.14, "isotope": "17O", "quadrupole_coupling_size_MHz": 6.17, "highest_NQR_line_MHz": 1.84}, "O2": {"Vzz_1e21_V_per_m2": 10.2, "asymmetry": 0.4, "isotope": "17O", "quadrupole_coupling_size_MHz": 6.34, "highest_NQR_line_MHz": 1.85}, "O3": {"Vzz_1e21_V_per_m2": 9.51, "asymmetry": 0.46, "isotope": "17O", "quadrupole_coupling_size_MHz": 5.89, "highest_NQR_line_MHz": 1.7}, "O4": {"Vzz_1e21_V_per_m2": 9.44, "asymmetry": 0.5, "isotope": "17O", "quadrupole_coupling_size_MHz": 5.84, "highest_NQR_line_MHz": 1.68}, "O5": {"Vzz_1e21_V_per_m2": 9.72, "asymmetry": 0.65, "isotope": "17O", "quadrupole_coupling_size_MHz": 6.02, "highest_NQR_line_MHz": 1.69}, "O6": {"Vzz_1e21_V_per_m2": 9.7, "asymmetry": 0.33, "isotope": "17O", "quadrupole_coupling_size_MHz": 6.0, "highest_NQR_line_MHz": 1.76}, "O7": {"Vzz_1e21_V_per_m2": 12.7, "asymmetry": 0.59, "isotope": "17O", "quadrupole_coupling_size_MHz": 7.87, "highest_NQR_line_MHz": 2.23}}}, "ground_state": {"method": "r²SCAN+U", "program": "dft", "energy_above_hull_meV_per_atom": 0, "magnetic_order": "ferromagnetic", "kind_of_order_is_decided_in_this_method": false}, "notes_on_the_results": {"notes": ["The remaining notes are on the crystal's structure and ground state.", "The magnetic order is undecided, since the lowest states are too close to rank with confidence.", "The gap depends on the order: in r²SCAN+U and on the same k-points, another state, with opposed spins and no net moment, has a gap that is 0.31 eV wider."]}, "run_times": {"this_property": ["r²SCAN+U single point with electric field gradients (22 atoms, 144 k-points, spin-polarised): 36 s on 16 vCPUs (AMD EPYC)."]}}